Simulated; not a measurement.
{"formula": "CH6ClNO", "space_group": "Pbcm", "property": "Bader charges", "method": {"name": "r²SCAN+rVV10, with Bader's analysis of the density", "program": "our DFT code", "known_error": "In our tests on over 100 crystals, our DFT code's and VASP's mean charges of an element differed by 0.01 e in the median, and by about 0.3 e at most, in perchlorates, where our DFT code's match a calculation with all the electrons."}, "notes": ["Sites are numbered by element in the order of the structure's list, and are given only where an element's atoms differ by 0.05 e or more.", "A Bader charge is not an oxidation state: in a salt it's usually smaller, and in an alloy it also counts how the atoms share the space.", "Our own script averages the atoms' charges, and gives any maximum of the density on a bond between two like atoms of a non-metal or metalloid to those atoms.", "The remaining notes are on the crystal's structure and ground state.", "In a crystal of molecules, the gap in r²SCAN+rVV10 was typically 35 to 45% narrower than by G₀W₀ in our tests."], "values": {"mean_charges_e": {"C": 0.27, "H": 0.31, "O": -0.76, "N": -0.63, "Cl": -0.75}, "charges_of_unlike_sites_e": {"H1": 0.61, "H2": 0.1, "H3": 0.09, "H4": 0.49}, "mean_basin_volumes_Å3": {"C": 9.6, "H": 4.4, "O": 15.3, "N": 9.4, "Cl": 35.4}}, "structure": {"cell": {"a": 7.587, "b": 8.61, "c": 5.93}, "sites": [["C", "4d", 0.1677, 0.1172, 0.25], ["H", "4d", 0.1872, 0.7504, 0.25], ["H", "4d", 0.2715, 0.2046, 0.25], ["H", "8e", 0.0872, 0.1257, 0.0987], ["H", "8e", 0.3277, 0.5497, 0.6046], ["O", "4d", 0.1189, 0.8501, 0.25], ["N", "4d", 0.2524, 0.9641, 0.25], ["Cl", "4d", 0.3574, 0.576, 0.25]], "relaxed_in": "r²SCAN+rVV10", "starting_structure": "a measured one from the Crystallography Open Database"}, "ground_state": {"method": "r²SCAN+rVV10", "program": "our DFT code", "energy_above_hull_meV_per_atom": 302, "magnetic_order": "none"}, "notes_on_the_results": {"notes": ["The remaining notes are on the crystal's structure and ground state.", "Its volume ends 5% smaller than in the measured structure from which it began. The calculation leaves out thermal and zero-point expansion."]}, "run_times": {"this_property": ["Our DFT code, r²SCAN+rVV10 single point with Bader charges (40 atoms, 120 k-points): 20 s on 16 vCPUs (Intel Xeon)."]}}